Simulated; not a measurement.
{"formula": "YIr3Cu2", "space_group": "P6/mmm", "property": "electric field gradients and quadrupole couplings", "method": {"name": "r²SCAN", "program": "dft", "known_error": "These runs use the DFT code's usual PAW data, as the ground state did."}, "notes": ["The gradients are for atoms at rest. Vzz is the tensor's principal value of largest size. A coupling is the size of eQVzz/h, for the isotope's tabulated quadrupole moment Q (Stone, IAEA, INDC(NDS)-0833, 2021).", "Spin–orbit coupling is left out, which can move the gradients at and beside Ir. In our tests it moved some heavy elements' by next to nothing, and Bi's in Bi₂Se₃ by over half.", "The gradients are those of the magnetic state, whose order, uneven filling of the orbitals or slight distortion can give a site a gradient or an asymmetry that the structure's symmetry forbids. Where it makes a site's atoms differ, the largest is given. An NQR line leaves out the hyperfine field of that order, which would split it."], "caution": "Some of these results are doubtful; see the notes after them.", "structure": {"cell": {"a": 5.251, "c": 4.044}, "sites": [["Y", "1a", 0, 0, 0], ["Ir", "3g", 0.5, 0, 0.5], ["Cu", "2c", "1/3", "2/3", 0]], "relaxed_in": "r²SCAN", "starting_structure": "a calculated one from the Alexandria database"}, "values": {"sites": {"Y": {"Vzz_1e21_V_per_m2": 1.62, "asymmetry": 0.0}, "Ir": {"Vzz_1e21_V_per_m2": -23.9, "asymmetry": 0.11, "Vzz_axis": "at right angles to c", "isotope": "191Ir", "quadrupole_coupling_size_MHz": 471, "highest_NQR_line_MHz": 236}, "Cu": {"Vzz_1e21_V_per_m2": -4.6, "asymmetry": 0.0, "isotope": "63Cu", "quadrupole_coupling_size_MHz": 24.5, "highest_NQR_line_MHz": 12.2}}}, "ground_state": {"method": "r²SCAN", "program": "dft", "energy_above_hull_meV_per_atom": 107, "magnetic_order": "antiferromagnetic", "kind_of_order_is_decided_in_this_method": false}, "notes_on_the_results": {"notes": ["Among the atoms of Ir, Vzz lies along 3 different directions.", "By Löwdin's projections in the DFT code, Ir's d orbitals hold 8.08 electrons, and dxy + dx²−y² − (dxz + dyz)/2 − dz² is +0.31, with z along the axis of Vzz. These counts move charge from anions to cations, so they compare only between sites with like neighbours, and to about 0.03 electron. A positive imbalance makes Vzz more positive, but uneven p orbitals, which aren't counted, often outweigh it.", "The gradient at Ir is less sure than the known error says.", "At Y and Cu, a coarser mesh of k-points may change the gradient by up to a quarter, or by 0.04 × 10²¹ V/m² where it is small.", "The remaining notes are on the crystal's structure and ground state.", "The magnetic order is undecided, since the lowest states are too close to rank with confidence. Only some starts reach its moments, and DFT often gives such a metal moments that the real one lacks, so this one's may not be real.", "The moments vanish in a run with spin–orbit coupling, so the magnetic order that is given may exist only without it."]}, "run_times": {"this_property": ["r²SCAN single point with electric field gradients (12 atoms, 1,152 k-points, spin-polarised): 2.4 min on 4 vCPUs (Intel Xeon).", "r²SCAN single point with electric field gradients on a coarser k-mesh as a check (12 atoms, 600 k-points, spin-polarised): 3.4 min on 4 vCPUs (Intel Xeon).", "r²SCAN single point (12 atoms, 600 k-points, spin-polarised): 14 s on 16 vCPUs (AMD EPYC).", "Together these used 27 vCPU-minutes."]}}